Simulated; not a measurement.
{"formula": "SnGeSe2", "space_group": "Pmc2_1", "property": "electric field gradients and quadrupole couplings", "method": {"name": "r²SCAN+rVV10", "program": "dft", "known_error": "In our tests on 74 crystals, 83 quadrupole couplings of various elements lay typically 10% from the measured ones, and within 25% four times in five, though small ones can be far off."}, "notes": ["The gradients are for atoms at rest. Vzz is the tensor's principal value of largest size. A coupling is the size of eQVzz/h, for the isotope's tabulated quadrupole moment Q (Stone, IAEA, INDC(NDS)-0833, 2021). A site's number counts its element's sites in the structure's order.", "Spin–orbit coupling is left out, which can move the gradients at and beside Sn. In our tests it moved some heavy elements' by next to nothing, and Bi's in Bi₂Se₃ by over half."], "caution": "The crystal's structure or ground state is in some doubt; see the notes after the results.", "values": {"sites": {"Sn": {"Vzz_1e21_V_per_m2": -10.7, "asymmetry": 0.37}, "Ge": {"Vzz_1e21_V_per_m2": -7.98, "asymmetry": 0.2, "Vzz_axis": "at 44° to its shortest bond (to Se)", "isotope": "73Ge", "quadrupole_coupling_size_MHz": 37.8, "highest_NQR_line_MHz": 6.28}, "Se1": {"Vzz_1e21_V_per_m2": -11.8, "asymmetry": 0.67}, "Se2": {"Vzz_1e21_V_per_m2": 8.73, "asymmetry": 0.69}}}, "structure": {"cell": {"a": 3.951, "b": 4.58, "c": 11.187}, "sites": [["Sn", "2a", 0, 0.1354, 0], ["Ge", "2b", 0.5, 0.3762, 0.2366], ["Se", "2a", 0, 0.261, 0.7542], ["Se", "2b", 0.5, 0.2692, 0.4585]], "relaxed_in": "r²SCAN+rVV10", "starting_structure": "a calculated one from the Materials Project"}, "ground_state": {"method": "r²SCAN+rVV10", "program": "dft", "energy_above_hull_meV_per_atom": 21, "magnetic_order": "none"}, "notes_on_the_results": {"notes": ["By Löwdin's projections, Ge's p orbital along the axis of Vzz holds 0.81 electrons, and the two across it 0.63 each on average. These counts move charge from anions to cations, so they compare only between sites with like neighbours, and to about 0.03 electron. In our tests an imbalance of under 0.2 electron followed the gradient poorly.", "The remaining notes are on the crystal's structure and ground state.", "At its size, the gap in r²SCAN+rVV10 is typically 20 to 40% too narrow, by our tests, and can be under half the real one."]}, "run_times": {"this_property": ["r²SCAN+rVV10 single point with electric field gradients (8 atoms, 192 k-points): 21 s on 4 vCPUs (AMD EPYC).", "r²SCAN+rVV10 single point (8 atoms, 192 k-points): 31 s on 4 vCPUs (AMD EPYC).", "Together these used 3.5 vCPU-minutes."]}}